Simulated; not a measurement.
{"formula": "V2WCr", "space_group": "Immm", "property": "electric field gradients and quadrupole couplings", "method": {"name": "r²SCAN", "program": "dft", "known_error": "In our tests on 74 crystals, 83 quadrupole couplings of various elements lay typically 10% from the measured ones, and within 25% four times in five, though small ones can be far off."}, "notes": ["The gradients are for atoms at rest. Vzz is the tensor's principal value of largest size. A coupling is the size of eQVzz/h, for the isotope's tabulated quadrupole moment Q (Stone, IAEA, INDC(NDS)-0833, 2021).", "Spin–orbit coupling is left out, which can move the gradients at and beside W. In our tests it moved some heavy elements' by next to nothing, and Bi's in Bi₂Se₃ by over half.", "We haven't compared a gradient at W with measurement, so the known error doesn't cover it.", "The remaining notes are on the crystal's structure and ground state.", "r²SCAN puts the magnetic metals Cr, Fe and Co too low in energy beside many of their compounds, so one that has been made can seem unstable, most of all where that element is among its competing phases."], "caution": "Some of these results are doubtful; see the notes after them.", "structure": {"cell": {"a": 2.985, "b": 4.283, "c": 8.367}, "sites": [["V", "4i", 0, 0, 0.2573], ["W", "2b", 0, 0.5, 0.5], ["Cr", "2d", 0.5, 0, 0.5]], "relaxed_in": "r²SCAN", "starting_structure": "a calculated one, made by putting other elements into a structure from the Materials Project or the Crystallography Open Database and relaxing it with the learned potential PET-OMat"}, "values": {"sites": {"V": {"Vzz_1e21_V_per_m2": -0.93, "asymmetry": 0.78, "Vzz_axis": "along c", "isotope": "51V", "quadrupole_coupling_size_MHz": 1.17, "highest_NQR_line_MHz": 0.234}, "W": {"Vzz_1e21_V_per_m2": -7.28, "asymmetry": 0.53}, "Cr": {"Vzz_1e21_V_per_m2": 1.22, "asymmetry": 0.84, "isotope": "53Cr", "quadrupole_coupling_size_MHz": 4.44, "highest_NQR_line_MHz": 2.47}}}, "ground_state": {"method": "r²SCAN", "program": "dft", "energy_above_hull_meV_per_atom": 54, "magnetic_order": "none"}, "notes_on_the_results": {"notes": ["By Löwdin's projections, V's d orbitals hold 3.97 electrons, and dxy + dx²−y² − (dxz + dyz)/2 − dz² is −0.01, with z along the axis of Vzz. These counts move charge from anions to cations, so they compare only between sites with like neighbours, and to about 0.03 electron. A positive imbalance makes Vzz more positive, but uneven p orbitals, which aren't counted, often outweigh it.", "At W and Cr, a coarser mesh of k-points may change the gradient by up to a quarter, or by 0.04 × 10²¹ V/m² where it is small.", "Where the asymmetry is near 1, Vzz's sign and axis say little."]}, "run_times": {"this_property": ["r²SCAN single point with electric field gradients, 2 runs (4 atoms): 11 s (8,192 k-points) and 29 s (20,000 k-points) on 16 vCPUs (AMD EPYC).", "r²SCAN single point (4 atoms, 3,840 k-points): 35 s on 4 vCPUs (AMD EPYC).", "Together these used 13 vCPU-minutes."]}}